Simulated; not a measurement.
{"formula": "Y3PTe2", "space_group": "C2/m", "property": "optical response and colour of a metal", "method": {"name": "r²SCAN+rVV10", "program": "dft", "known_error": "In our tests on 21 metals, its reflectance near 633 nm missed the measured one by 4 percentage points in the median, but by 19 to 28 in copper, TiN and AuAl₂, and in an earlier test by 38 in VN."}, "notes": ["The spectrum is that of independent particles, without local fields or spin–orbit coupling. The free electrons' damping isn't calculated, but taken as 0.1 eV. The transitions between bands are smeared by 0.1 eV, and their lifetimes, which would smooth peaks and dips, are left out.", "A reflectance is a flat surface's at normal incidence, and the colour is that of its mirror reflection in daylight. They and ε are means over polarisations. The film is free-standing and has that mean ε, and the sunlight is AM1.5G. The sphere is far smaller than the wavelength, and a value for a range is a mean over photon energy. The dip is the lowest clear local minimum from 390 to 750 nm, and its place is only rough.", "The lowest plasmon is taken as the first energy at which ε₁ rises through zero with an ε₂ under 2, or under 5 if that zero is sharp. The strongest peak of energy loss can lie far higher. Over 8 eV ε₁ often grazes zero, so the plasmon can be many eV wide, and another zero could have counted. Its energy hasn't been tested against measurement."], "values": {"unscreened_plasma_energy_of_free_electrons_eV": 3.49, "least_unscreened_plasma_energy_over_polarisations_eV": 2.63, "polarisation_of_plasmon_and_onset": "in the direction in which the crystal conducts best", "lowest_plasmon_eV": 16.17, "interband_onset_eV": null, "reflectance_percent": {"450 nm": 24, "550 nm": 24, "633 nm": 20, "650 nm": 21}, "permittivity_at_633_nm": {"ε1": 2.6, "ε2": 4.3}, "dip_in_reflectance": {"wavelength_nm": 620, "reflectance_percent": 20}, "interband_ε2": {"0.5 eV": 15, "0.75 eV": 8.0, "1 eV": 9.4, "1.25 eV": 7.8, "1.5 eV": 9.8, "2 eV": 4.0, "3 eV": 4.8, "5 eV": 9.6}, "colour_CIELAB": {"L*": 55, "a*": -3, "b*": -2, "C*": 4}, "sunlight_absorbed_by_an_opaque_piece_percent": 60, "daylight_through_a_10_nm_film_percent": 61, "width_of_hyperbolic_range_eV": 0.31, "absorption_of_a_small_sphere_in_water_um2_per_um3": {"400 to 700 nm": 13, "700 to 1350 nm": 15}, "mean_interband_ε2_from_800_to_2500_nm": 9.2}, "structure": {"cell": {"a": 7.272, "b": 12.576, "c": 7.442, "beta": 108.98}, "sites": [["Y", "4i", 0.2875, 0, 0.7867], ["Y", "8j", 0.2473, 0.3209, 0.7811], ["P", "4g", 0, 0.332, 0], ["Te", "2a", 0, 0, 0], ["Te", "2d", 0, 0.5, 0.5], ["Te", "4h", 0, 0.1587, 0.5]], "relaxed_in": "r²SCAN+rVV10", "starting_structure": "a calculated one from the Alexandria database"}, "ground_state": {"method": "r²SCAN+rVV10", "program": "dft", "energy_above_hull_meV_per_atom": 12, "magnetic_order": "none"}, "notes_on_the_results": {"notes": ["The free electrons' plasma energy is 3.49 eV (3.9 along b, 3.8 at 3° from a and 2.6 nearly perpendicular to the ab plane). The plasmon is given for light polarised in the direction in which the crystal conducts best. That polarisation's ε₁ first rises through zero at 1.75 eV, but with an ε₂ of 3.3 that is too damped to count as a plasmon. With such a loss a zero counts only if its width is under a fifth of its energy, and this one's width is 0.53 eV. The lowest zero that is sharp, or has little loss, is the plasmon at 16.17 eV.", "Up to 8 eV, the mean ε₂ of the transitions between bands has local peaks of 10 at 1.4 eV and 9.7 at 4.7 eV. For light polarised in the direction in which the crystal conducts best, the ε₂ of the transitions between bands is already over 1 at 0.3 eV, the lowest energy that is looked at, so no onset is given. A clear window, in which it stays under 1 just above the plasmon, is looked for only where the plasmon lies under 5 eV.", "At 633 nm, by axis, ε is 2.1 + 4.5i at 35° from a, 2.6 + 2.7i along b and 3.1 + 5.5i at 53° from c. Depending on the polarisation, the reflectance runs from 14 to 32%, a contrast of 18 points.", "Between 0.5 and 5 eV, a small sphere of it in water absorbs with its most prominent peak at 1.63 eV, where its cross-section for each volume is 27 μm² per μm³ and ε is −1.8 + 3.8i for the polarisation that absorbs most. By 5 eV that cross-section has risen further, to 38. The sphere's plasmon needs ε₁ near −3.5 and a small ε₂.", "From 0.98 eV to 1.29 eV the crystal is hyperbolic: ε₁ is negative for one polarisation and positive for another, and in both larger in size than ε₂. The loss matters least at 1.12 eV, where ε is −11 + 8.2i along b and 16 + 4.8i perpendicular to the ab plane. Its lower end is set by the negative ε₁, and just beyond it ε is −14 + 14i along b. Its upper end is set by the negative ε₁, and just beyond it ε is −5.5 + 5.7i along b."]}, "run_times": {"this_property": ["r²SCAN+rVV10 single point with independent-particle optics (12 atoms, 192 k-points, 190 bands, k·p interpolation between the k-points): 71 s on 16 vCPUs (AMD EPYC)."]}}